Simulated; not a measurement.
{"formula": "CuAu4ZnAl2", "space_group": "R-3m", "property": "orbital make-up of the electronic states", "method": {"name": "r²SCAN, with Löwdin's projections of the states", "program": "our DFT code", "known_error": "In our tests on 61 crystals, our DFT code and VASP agreed within 0.05 eV on a centre and 1 point on a share nine times in ten, but another choice of orbitals often changes a share by 10 to 60% of itself, and typically moves a centre by 0.1 eV, or by 0.3 for an early metal's d and 0.7 for a metal's p."}, "notes": ["Our DFT code projects the states on free atoms' orbitals, made orthogonal by Löwdin's method, and our own script averages over energy, so counts and shares are approximate.", "A shell's centre is the mean energy of the middle 80% of its filled states, over all its element's atoms, and its marks are the means around their 10% and 90% points. Its count includes its share of the bonds, so a formally empty shell has one too.", "In our tests against measurement (in arXiv:1505.05245 and arXiv:2007.11150), r²SCAN put the d states of Zn and Cd 1.6 to 3.2 eV too high.", "Energies are from the Fermi level, and states are counted down to −12 eV, or −17 for Zn 3d and Al 3p. A shell may have gaps between its marks, so its centre is a mean and needn't be a level. Weight in a distant band can pull a mark far out, and the centre too.", "Densities of states are of both spins, and are converged to about 5%, except beside narrow peaks and in dips. Those at the Fermi level are averaged over about 0.1 eV, so beside a steep edge they take in its tail.", "These states are calculated without spin–orbit coupling, which would split Au 5d."], "caution": "Some of these results are doubtful; see the notes after them.", "structure": {"cell": {"a": 4.432, "c": 21.786}, "sites": [["Cu", "3a", 0, 0, 0], ["Au", "6c", 0, 0, 0.1252], ["Au", "6c", 0, 0, 0.3755], ["Zn", "3b", 0, 0, 0.5], ["Al", "6c", 0, 0, 0.2528]], "relaxed_in": "r²SCAN", "starting_structure": "a calculated one from the Alexandria database"}, "values": {"filled_shells": {"Cu 3d": {"electrons_per_atom": 9.8, "centre_eV": -2.89, "lower_mark_eV": -4.7, "upper_mark_eV": -2.2}, "Au 5d": {"electrons_per_atom": 9.7, "centre_eV": -5.65, "lower_mark_eV": -7.3, "upper_mark_eV": -3.7}, "Zn 3d": {"electrons_per_atom": 10.0, "centre_eV": -8.21, "lower_mark_eV": -8.6, "upper_mark_eV": -6.8}, "Al 3p": {"electrons_per_atom": 2.8, "centre_eV": -4.56, "lower_mark_eV": -8.5, "upper_mark_eV": -0.8}}, "states_at_the_fermi_level_per_eV_per_atom": 0.22, "mean_states_per_eV_per_atom_in_ranges_from_the_fermi_level": {"−1.5 to 0 eV": 0.26, "−0.3 to 0 eV": 0.23, "0 to 0.3 eV": 0.21, "0 to 1.5 eV": 0.24}, "shares_at_the_fermi_level_percent": {"Al 3p": 35, "Au 5d": 14, "Cu 3d": 4, "the rest": 46}, "states_at_the_fermi_level_per_eV_per_atom_of_its_element": {"Cu 3d": 0.078, "Au 5d": 0.062, "Zn 3d": 0.006, "Al 3p": 0.31}}, "ground_state": {"method": "r²SCAN", "program": "our DFT code", "energy_above_hull_meV_per_atom": 32, "magnetic_order": "none"}, "notes_on_the_results": {"notes": ["Within 1.5 eV of the Fermi level the density of states, per eV and atom and averaged over about 0.1 eV, is highest (0.30) at the lower end of that range. Within 1.5 eV of the Fermi level it is lowest (0.21) at +0.75 eV.", "The rest of the states lies in shells that aren't named, such as most elements' outer s, or in no orbital, as between the atoms. At the Fermi level it is so large that the named shells are a poor description. Most metals' empty p shells aren't projected on, so their neighbours' counts and shares take in part of that weight."]}, "run_times": {"this_property": ["Our DFT code, r²SCAN single point with density of states (8 atoms, 9×9×9 k-mesh, 17×17×17 k-mesh for the density of states): 26 s on 16 vCPUs (AMD EPYC)."]}}